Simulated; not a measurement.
{"formula": "WCo7", "space_group": "P-6m2", "property": "relaxed structure and formation energy", "method": {"name": "r²SCAN", "program": "dft", "known_error": "On magnetic metals in our tests, it missed measured formation enthalpies by 0.08 eV per atom and volumes by 2% on average. Its competing phases and elements may have used one too. Put on one zero, their energies agreed within 0.13 meV per atom in nine of ten, but about one magnetic run in fifty ended in another state."}, "notes": ["A learned potential took the relaxation's first steps, and DFT finished it. No distortion of lower symmetry was looked for, except any that an order of spins or orbitals brings, so the crystal may be unstable against one.", "The values with spin–orbit coupling rest on a further run, with no atom moved and the spins started along c. All the others leave it out.", "The hull is built from a list of measured and predicted phases of these elements, in the same method. Most of those were relaxed by a learned potential and then loosely by DFT, which in a few left the potential's cell as it was.", "In our tests the cohesive energies of 22 transition metals missed by 0.4 eV per atom on average, and a compound carries its elements' errors in proportion.", "The states at the Fermi level are averaged over about 0.1 eV.", "A label such as Co1 counts that element's sites, in the structure's order.", "The formation energy is relative to bcc W and ferromagnetic fcc Co (lower in r²SCAN than its usual form).", "Our list of phases has no other structure of this formula, so none was compared.", "r²SCAN puts the magnetic metals Cr, Fe and Co too low in energy beside many of their compounds, so one that has been made can seem unstable, most of all where that element is among its competing phases. In our tests, the formation energies of CoSb, Co₂P, Zr₂Co, HfCo₂, FeGe, FeSi and Cr₃Si lay about 0.1 to 0.2 eV per atom above measured ones, but those of Pt's alloys with Cr or Fe (CrPt₃, FePt, FePt₃ and Fe₃Pt) lay about as far below.", "r²SCAN can give a metal moments that are too large, or that the real one lacks, and can choose the wrong order."], "structure": {"cell": {"a": 5.03, "c": 4.048}, "sites": [["W", "1a", 0, 0, 0], ["Co", "1d", "1/3", "2/3", 0.5], ["Co", "3j", 0.4991, 0.5009, 0], ["Co", "3k", 0.8277, 0.1723, 0.5]], "relaxed_in": "r²SCAN", "before_relaxation": {"source": "an ordered model of a disordered alloy, made by putting other elements into a structure from the Materials Project or the Crystallography Open Database and relaxing it with the learned potential PET-OMat", "space_group": "P-6m2", "cell": {"a": 5.066, "c": 4.037}, "sites": [["W", "1a", 0, 0, 0], ["Co", "1d", "1/3", "2/3", 0.5], ["Co", "3j", 0.4981, 0.5019, 0], ["Co", "3k", 0.8271, 0.1729, 0.5]]}}, "values": {"formation_energy_eV_per_atom": 0.161, "energy_above_hull_meV_per_atom": 161, "cohesive_energy_eV_per_atom": 4.97, "band_gap_eV": 0.0, "states_at_fermi_level_per_eV_per_atom": 0.96, "unenhanced_sommerfeld_coefficient_mJ_per_K2_per_mol_of_atoms": 2.26, "density_g_per_cm3": 11.17, "volume_Å3_per_atom": 11.08, "magnetic_order": "ferromagnetic", "kind_of_order_is_decided_in_this_method": true, "net_moment_μB_per_formula_unit": 8.78, "formation_energy_with_spin_orbit_eV_per_atom": 0.162, "band_gap_with_spin_orbit_eV": 0.0, "states_at_fermi_level_with_spin_orbit_per_eV_per_atom": 0.96, "dimensions_of_bonding": 3, "is_polar": false, "nearest_neighbours_Å": {"Co–Co": 2.43, "W–Co": 2.51}, "neighbours": {"W": "12 Co (6 at 2.51 and 6 at 2.52 Å) [anticuboctahedron]", "Co1": "12 Co (6 at 2.49 and 6 at 2.52 Å) [anticuboctahedron]", "Co2": "10 Co at 2.48 to 2.53 Å and 2 W at 2.51 Å [anticuboctahedron]", "Co3": "10 Co at 2.43 to 2.60 Å and 2 W at 2.52 Å [anticuboctahedron]"}, "lowest_mixture_of_other_formulas": [{"formula": "Co", "share_of_atoms": 0.875}, {"formula": "W", "share_of_atoms": 0.125}], "energy_above_that_mixture_meV_per_atom": 161}, "run_times": {"relaxation_and_ground_state": ["The learned potential PET-OMat, first guess at the structure, which DFT may not use (8 atoms): 9 s on 4 vCPUs (AMD EPYC).", "r²SCAN single point, 6 runs (8 atoms, spin-polarised): from 18 s (150 k-points) to 4.8 min (640 k-points, light settings) on 4 vCPUs (AMD EPYC), summing to 18 min.", "r²SCAN single point, 2 runs (spin-polarised, light settings): 86 s (8 atoms, 640 k-points) and 2.0 min (16 atoms, 320 k-points) on 16 vCPUs (AMD EPYC).", "r²SCAN relaxation, 4 runs (spin-polarised): from 8 s (8 atoms, 576 k-points, 6 steps) to 38 s (16 atoms, 210 k-points, 6 steps) on 16 vCPUs (AMD EPYC), summing to 94 s.", "r²SCAN single point, 3 runs (8 atoms): from 10 s (640 k-points, light settings) to 38 s (1,200 k-points, spin-polarised) on 4 vCPUs (AMD EPYC), summing to 67 s.", "r²SCAN single point, 4 runs (16 atoms, spin-polarised): from 6 s to 36 s (both of those: 320 k-points, light settings) on 16 vCPUs (AMD EPYC), summing to 81 s.", "r²SCAN single point, with its SCF unconverged (8 atoms, 640 k-points, spin-polarised, light settings): 6.6 min on 4 vCPUs (AMD EPYC).", "r²SCAN single point with band energies (8 atoms, 1,200 k-points, bands at 209 k-points, spin-polarised): 19 s on 16 vCPUs (AMD EPYC).", "r²SCAN single point with density of states (8 atoms, 252 k-points, 2,016-point k-mesh for the density of states, spin-polarised): 30 s on 4 vCPUs (AMD EPYC).", "r²SCAN+SOC single point with density of states (8 atoms, 252 k-points, 2,016-point k-mesh for the density of states): 69 s on 16 vCPUs (AMD EPYC).", "Together these used 3.8 vCPU-hours."]}}